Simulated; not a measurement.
{"film": "amorphous In–Zn oxide (In:Zn = 1:1)", "defect": "one H in an oxygen vacancy", "method": "Plane-wave PAW DFT in VASP 6.6.1, with the potentials In_d, Ga_d_GW, Zn, O and H, at 450 eV, in a periodic amorphous cell of about 72 metal atoms, made self-consistent at the one k-point (¼, ¼, ¼). Each run begins with a rough one in PBEsol, which in a charged cell gives a BRMIX warning, as it starts from neutral atoms. Every run is a single point at a structure that r²SCAN relaxed in our DFT code, in a cell that a learned potential had quenched. A defect's structure is a minimum from a search about one site. It needn't be the lowest there, nor its charge the stable one. The cell has one defect for about 100 O, and a uniform background cancels any charge. Its O are matched to the perfect film's by the least movement, which also names any vacant site, and a distance from the defect is from the nearest of that site and its H. r²SCAN and LAK are meta-GGAs, and HSE06 is a screened hybrid. A quadrupole coupling, as NMR sees it, is C_Q = eQV_zz/h, where V_zz is the largest principal value in size of the electric field gradient at the nucleus, with the atoms at rest and no spin. η is that tensor's asymmetry, from 0 to 1, and near 1 the sign of C_Q means little. Q is 2.85783 for ²H, −25.58 for ¹⁷O, 772 for ¹¹⁵In, 107 for ⁷¹Ga and 122 for ⁶⁷Zn, in mb (Pyykkö, Mol. Phys. 116, 1328, 2018), the last good to 8%. The cores are frozen, so their polarisation is left out. The atoms described are any H, any hydroxyl's O, the nearest metal to any H on metal and, where electrons are trapped, the nearby metal or pair of metals whose spheres gain most s electrons in r²SCAN. Beside an H, those must also match the metals that hold the electrons in our DFT code. If that leaves no O or no metal, the most changed one is added, which is that within 4 Å whose 1s level the defect moves most, up or down. In, Ga and Zn count as bonded to O within 2.65, 2.35 and 2.5 Å, and to H within 2.45, 2.2 and 2.25, and H to O within 1.3.", "film's_making": "The film is modelled by 7 cubic, periodic and stoichiometric cells of 162 atoms, with no surface and no hydrogen of their own. A learned potential cooled each from a melt, at 10 K/ps from 1,900 to 700 K, at no pressure. 5 more of this film's cells were dropped for beginning to crystallise. r²SCAN relaxed the cells to zero pressure, though a cube keeps a shear stress of about 1 GPa, and aged them: it put a vacancy (neutral, and +2) or a proton at each O, or a hydride beside each metal atom, relaxed, undid that and relaxed again, and kept any form that was over 0.04 eV lower with no O–O or metal–metal bond. A wider search can still find lower ones. A sputtered or ALD film isn't made so, and its structure may differ.", "known_errors": "Against PySCF's r²SCAN with all electrons in 11 small molecules, the gradients at In, Ga and Zn were on average 10 to 12% too small with the usual potentials, and 2 to 4% with semicore ones, which free the next s and p shells. With either they were about 4% too small at O, and 3% too large at H. In four cells of amorphous InGaZnO₄, semicore potentials raised In's by 10%, Ga's by 9% and Zn's by 4%. No value here is corrected for that. In five defects' cells with the usual potentials, a cutoff of 600 eV or four k-points moved an element's in r²SCAN by under 1% on average. No larger cell was tried, and no second code has repeated a film.", "lab_check": "Against seven measured couplings of Zn, Ga and O in crystalline oxides and hydroxides, r²SCAN's median miss was 20%, which misses our bar of 15%, LAK's 20% and HSE06's 18%. r²SCAN's were 20 to 26% too small at three Ga, 43% at the one Zn, and up to 17% too large at three O. With semicore potentials, which we tried afterwards, its median miss was 18%. We found none at In or H, or in a film.", "series": "Quadrupole couplings: single H atoms in oxygen vacancies in amorphous In–Zn oxide (In:Zn = 1:1)", "cell": {"name": "cell 4, site 109", "atoms_with_no_defect": "In36 Zn36 O90", "side_Å": 12.76, "film's_density_g/cm³": 6.32}, "charge": "−1", "hydrogen_is": "H on metal", "metals_about_the_vacant_site_in_the_perfect_film": "In4", "atoms_within_4_Å_of_the_defect_or_described_below,_by_their_numbers_in_this_cell,_xyz_in_Å": "the vacant site: -0.44 -0.65 0.63; H 161: 0.00 0.00 0.00; In 20: -0.09 1.64 0.45; In 32: 0.78 -2.06 0.59; In 2: -0.98 -1.00 2.66; Zn 71: 0.82 0.03 -2.10; O 126: -2.63 -1.47 1.46; O 88: -0.92 -0.80 -2.18; In 3: -2.50 -1.14 -0.80; O 82: 1.78 -1.51 -1.17; O 156: -0.31 1.03 2.72; O 86: 0.20 2.03 -1.81; O 121: -2.72 0.98 -0.74; O 110: 1.54 2.75 1.13; O 147: 2.40 -0.28 2.38; O 83: 3.26 0.88 -0.52; O 93: -1.29 3.28 0.62; O 145: -2.69 -3.19 -0.55; In 31: -1.89 2.02 -2.35; O 97: -0.10 -2.78 3.57; O 154: 0.51 -4.25 0.05; Zn 57: 3.69 -0.93 -0.72; In 1: 3.23 1.62 1.49; O 89: 2.11 -3.23 2.13; Zn 69: -4.31 -0.44 1.61", "about_this_form": ["In r²SCAN this form's highest filled level lies over the conduction edge or within 0.3 eV of it, so in a larger cell the band may take its electrons.", "Its H is bonded as at charge +1, and metals nearby trap the two further electrons. Except in Ga-rich films with no In, such forms nearly always lie over their site's form at +1 in HSE06, even with the Fermi level at the conduction edge."], "nuclei": [{"nucleus": "²H of atom 161", "is": "an H on metal", "neighbours_(and_how_many_O_each_metal_has)": "In at 1.70 Å (4 O), In at 2.28 Å (3 O); nearest O at 2.50 and 2.61 Å", "C_Q_MHz": {"r²SCAN": 0.069, "LAK": 0.072, "HSE06": 0.069}, "η": {"r²SCAN": 0.09, "LAK": 0.09, "HSE06": 0.09}}, {"nucleus": "¹⁷O of atom 147", "is": "the most changed O within 4 Å", "neighbours_(and_how_many_O_each_metal_has)": "Zn at 2.05 Å (4 O), Zn at 2.07 Å (4 O), In at 2.26 Å (6 O), In at 2.37 Å (6 O)", "from_the_defect_Å": 3.35, "in_the_perfect_film": "Zn at 2.16 Å (4 O), Zn at 2.27 Å (4 O), In at 2.30 Å (5 O), In at 2.35 Å (6 O), In at 2.40 Å (6 O)", "moved_from_there_Å": 0.3, "in_the_perfect_film_in_r²SCAN": {"C_Q_MHz": -1.72, "η": 0.9}, "C_Q_MHz": {"r²SCAN": 3.0, "LAK": 2.83, "HSE06": 3.23}, "η": {"r²SCAN": 0.63, "LAK": 0.64, "HSE06": 0.67}}, {"nucleus": "¹¹⁵In of atom 20", "is": "the nearest metal to an H on metal", "neighbours": "O at 2.04, 2.09, 2.31 and 2.37 Å; H at 1.70 Å; nearest metal Zn at 3.14 Å", "from_the_defect_Å": 1.7, "in_the_perfect_film": "O at 2.07, 2.12, 2.13, 2.21 and 2.29 Å; nearest metal In at 3.22 Å", "moved_from_there_Å": 0.24, "in_the_perfect_film_in_r²SCAN": {"C_Q_MHz": -188, "η": 0.57}, "C_Q_MHz": {"r²SCAN": -495, "LAK": -490, "HSE06": -518}, "η": {"r²SCAN": 0.32, "LAK": 0.32, "HSE06": 0.32}}, {"nucleus": "¹¹⁵In of atom 32", "is": "a metal with a share of the trapped electrons", "neighbours": "O at 2.10, 2.27 and 2.35 Å; H at 2.28 Å; nearest metal In at 2.92 Å", "from_the_defect_Å": 1.86, "in_the_perfect_film": "O at 2.06, 2.09, 2.18, 2.30 and 2.31 Å; nearest metal Zn at 2.93 Å", "moved_from_there_Å": 0.48, "s_electrons_gained_in_r²SCAN": 0.24, "in_the_perfect_film_in_r²SCAN": {"C_Q_MHz": 201, "η": 0.79}, "C_Q_MHz": {"r²SCAN": -354, "LAK": -370, "HSE06": -378}, "η": {"r²SCAN": 0.85, "LAK": 0.8, "HSE06": 0.83}}, {"nucleus": "¹¹⁵In of atom 2", "is": "a metal with a share of the trapped electrons", "neighbours": "O at 2.10, 2.13, 2.19 and 2.21 Å; nearest metal Zn at 2.91 Å", "from_the_defect_Å": 2.13, "in_the_perfect_film": "O at 2.07, 2.11, 2.15, 2.16 and 2.25 Å; nearest metal Zn at 2.90 Å", "moved_from_there_Å": 0.38, "s_electrons_gained_in_r²SCAN": 0.05, "in_the_perfect_film_in_r²SCAN": {"C_Q_MHz": 180, "η": 0.5}, "C_Q_MHz": {"r²SCAN": -62, "LAK": -56, "HSE06": -63}, "η": {"r²SCAN": 0.35, "LAK": 0.07, "HSE06": 0.32}}], "other_atoms_within_4_Å": {"columns": "the atom (and its neighbours), its distance from the defect in Å, C_Q in MHz in the perfect film in r²SCAN, the same here in r²SCAN, LAK and HSE06, and η here in r²SCAN", "rows": ["Zn 71 (4 O) 2.25 16.4 15.9 16.2 16.1 0.21", "O 126 (In3Zn) 2.49 2.88 2.55 2.43 2.72 0.25", "O 88 (In2Zn) 2.50 3.95 5.07 4.65 5.33 0.32", "In 3 (6 O) 2.55 -258 -278 -276 -290 0.94", "O 82 (InZn3) 2.61 3.20 -2.04 -1.95 2.12 0.97", "O 156 (In2Zn2) 2.69 -2.56 -3.30 -3.06 -3.41 0.61", "O 86 (In3Zn) 2.73 -2.04 1.99 1.88 2.08 0.36", "O 121 (In3) 2.98 3.05 -3.53 -3.33 -3.68 0.69", "O 110 (In3) 3.35 5.42 5.19 4.79 5.52 0.54", "O 83 (In2Zn) 3.42 3.13 3.03 2.77 3.22 0.14", "O 93 (In4) 3.58 2.97 3.25 3.04 3.45 0.44", "O 145 (In3Zn) 3.60 2.81 2.45 2.26 2.59 0.49", "In 31 (5 O) 3.63 178 190 187 201 0.53", "O 97 (In3Zn) 3.65 2.47 3.43 3.26 3.66 0.01", "O 154 (In3Zn) 3.77 -2.69 2.04 1.86 2.09 0.93", "Zn 57 (4 O) 3.87 28.5 26.3 26.7 26.8 0.70", "In 1 (6 O) 3.90 -199 145 143 152 0.93", "O 89 (In3Zn) 3.92 -2.38 -2.14 -2.08 -2.23 0.76", "Zn 69 (4 O) 4.00 23.9 25.1 25.5 25.7 0.55"]}, "run_times": ["r²SCAN ground state, with core levels and field gradients, in VASP, 2 runs (162 atoms): 422 to 439 s each on 16 vCPUs (AMD EPYC, Intel Xeon).", "LAK ground state, with core levels and field gradients, in VASP (162 atoms): 834 s on 16 vCPUs (Intel Xeon).", "HSE06 ground state, with core levels and field gradients, in VASP (162 atoms): 2,977 s on 16 vCPUs (AMD EPYC)."]}